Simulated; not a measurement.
{"material": "amorphous SiO₂/largely crystalline HfO₂ with an oxide layer of 50% In and 50% Mo", "family": "dipole layers between amorphous silica and largely crystalline hafnia", "design": {"dopant": "Mo", "codopant": "In", "share": 50}, "added_cations_1e14_per_cm2": {"In": 3.63, "Mo": 3.63}, "method": "Learned potentials made this structure. NEP89 quenched the two films, and PET-MAD relaxed them, and then, with every mass set to 25 u, melted the middle of the stack at 5000 K, held it at 3200 K for 4.5 ps, cooled it to 1400 K in 9 ps and then to 100 K, and relaxed it. r²SCAN at 500 eV (PAW, Γ point, dipole correction) then relaxed it for up to 12 steps, towards 0.12 eV/Å. Atoms tagged 0 stayed where the potentials put them, and those tagged 2 moved as one body. The undoped stacks' and crystalline oxides' values were calculated beforehand in the DFT code, with the same PAW files. A threshold shift is the vacuum step of a blank, which is the same stack with a layer of HfO₂, less this stack's.", "check_against_measurements": "This method missed its check: for six elements, differences between mean shifts were 0.32 V off, where 0.25 was allowed and predicting no change gives 0.44. That supports a large change's direction, and not its size. The other quantities are unchecked. No measured shift was compared for In. No measured shift was compared for Mo.", "limits": "There is no silicon channel, gate metal or fixed charge, and the layer was put at the interface by hand. The potentials have no explicit long-range electrostatics. PET-MAD's energies favour large dipoles more than r²SCAN's do, so it probably exaggerates differences between layers. The slab's free faces can set its gap. The melt's height is fixed by an assumed volume for each oxide, which the added thickness mostly repeats.", "note": "This is one small glass. Its step scatters from glass to glass by 0.6 to 1.2 V, depending on the layer, so only the mean of many is a prediction. A state's shares are as the DFT code divides it among the atoms, and another division would give other shares.", "zero_of_the_shifts": "The blank only adds HfO₂ to HfO₂, which should shift nothing, yet its vacuum step lies 0.26 ± 0.05 V from that of the stack with no layer, for an unknown cause. So the zero of these shifts is unsure by about that much, and those from the blank were mostly more negative than the measured ones. This layer's mean shift is negative from the blank and positive from the stack with no layer, so the calculation doesn't show which way it moves a threshold.", "threshold_shift_of_all_cells_V": {"mean": -0.236, "standard_error": 0.079, "cells": 126, "mean_from_the_stack_with_no_layer": 0.022}, "r2SCAN": {"vacuum_step_hafnia_less_silica_eV": -1.866, "slab_gap_eV": 2.228, "highest_filled_state_shares": {"Si": 0.03, "O": 0.95, "Hf": 0.0, "In": 0.02, "Mo": 0.0}, "lowest_empty_state_shares": {"Si": 0.0, "O": 0.42, "Hf": 0.01, "In": 0.04, "Mo": 0.53}, "threshold_shift_V": 0.323, "largest_force_left_eV_per_angstrom": 0.089, "dopants": {"In": {"effective_coordination_number": 5.01, "oxygen_bond_angstrom": 2.126, "share_of_its_oxygens_on_Si": 0.11, "share_of_its_oxygens_on_Hf": 0.44}, "Mo": {"effective_coordination_number": 4.08, "oxygen_bond_angstrom": 1.802, "share_of_its_oxygens_on_Si": 0.0, "share_of_its_oxygens_on_Hf": 0.31}}, "Si_O_Si_bridges": 48, "oxygens_on_one_Si": 1, "O_O_bonds": 0}, "structure_from_the_learned_potentials": {"cell_angstrom": [10.5, 10.5, 30.0], "elements": "Si O Si Si Si O O O O Si O O Si O O O O O Si O O Si O O Si Si O Si O Si O O O O Si O O Si O Si O O O Si Si O Si Si Si O Si O O O Si O O O O O O O O Si O O O O O Si O O Hf O Hf O O O O O O Hf O O O Hf Hf O Hf O O Hf Hf Hf O O Hf O Hf O O Hf Hf Hf O Hf O O O Hf O O Hf Hf Hf O O O O O O Hf O O Hf O O O O O O O O O O Hf O O Hf Hf O O O O O O In O Mo O O O O O In O O Mo O O Mo O In O O In O O O Mo", "tags": "00001001110001000001110011011001110110111000011011000011100110111100100022121212221221212222211121112112212222112212212112211122222111111211111111111111111111111111111111", "positions_angstrom": [[8.664, 9.329, 6.295], [10.185, 8.838, 6.234], [7.684, 6.596, 6.148], [7.259, 2.282, 8.574], [7.813, 8.851, 11.677], [2.057, 10.131, 6.216], [5.978, 1.662, 7.78], [2.616, 5.56, 11.322], [4.393, 7.397, 11.976], [2.781, 2.369, 9.143], [9.453, 3.037, 5.301], [3.985, 9.291, 7.691], [4.941, 5.082, 6.321], [10.182, 10.394, 9.518], [10.035, 4.465, 7.55], [1.264, 8.725, 8.28], [8.048, 9.364, 7.815], [1.68, 3.224, 8.347], [7.469, 8.053, 8.614], [3.7, 9.81, 12.666], [3.566, 7.301, 9.512], [2.03, 9.899, 12.718], [6.226, 5.941, 5.805], [8.746, 0.332, 5.685], [5.25, 4.35, 9.239], [3.9, 6.385, 10.822], [8.416, 2.32, 7.459], [9.169, 0.743, 10.471], [1.74, 8.791, 17.125], [5.539, 1.998, 6.234], [4.389, 0.881, 5.964], [0.196, 6.072, 12.296], [0.038, 7.938, 10.479], [7.865, 1.375, 9.753], [3.386, 0.126, 7.005], [2.194, 1.995, 10.579], [0.473, 4.881, 9.993], [2.026, 5.938, 6.169], [8.573, 10.273, 11.616], [4.798, 8.973, 11.841], [6.742, 3.703, 9.169], [6.88, 1.986, 5.312], [7.811, 8.13, 5.547], [4.512, 8.522, 8.992], [0.859, 4.606, 8.464], [10.048, 1.919, 11.14], [1.056, 2.081, 11.715], [1.22, 8.806, 6.658], [1.104, 5.02, 11.478], [5.105, 5.346, 10.5], [9.922, 4.499, 5.921], [8.8, 5.603, 5.526], [1.813, 5.718, 7.77], [5.887, 7.891, 8.474], [10.353, 7.629, 12.055], [1.089, 3.613, 12.287], [6.352, 9.052, 12.349], [4.932, 5.23, 7.925], [3.539, 5.602, 5.703], [1.847, 9.668, 10.939], [1.389, 0.924, 12.787], [0.9, 5.006, 5.405], [4.812, 9.46, 10.282], [0.796, 9.215, 9.782], [7.751, 8.185, 10.191], [8.815, 7.885, 12.538], [4.967, 3.49, 6.01], [1.839, 7.519, 5.916], [0.85, 8.592, 12.978], [8.409, 1.913, 5.888], [7.998, 6.759, 7.762], [3.024, 1.074, 8.249], [6.212, 5.214, 23.173], [7.324, 3.464, 22.882], [4.505, 10.43, 20.512], [10.045, 10.462, 22.685], [8.689, 5.229, 20.75], [7.654, 1.715, 24.696], [5.098, 0.07, 16.095], [4.845, 1.712, 24.648], [10.044, 3.457, 22.681], [3.548, 10.461, 24.272], [5.944, 0.042, 19.092], [2.075, 10.461, 22.88], [7.325, 10.466, 22.883], [1.902, 8.666, 19.216], [0.96, 1.711, 23.162], [5.908, 5.272, 21.017], [0.962, 8.712, 23.164], [2.403, 8.712, 24.694], [2.403, 1.714, 24.688], [8.8, 3.462, 24.27], [0.962, 5.21, 23.163], [9.888, 3.438, 20.581], [8.679, 8.703, 20.784], [4.445, 8.021, 16.474], [6.213, 8.716, 23.171], [4.502, 5.351, 16.566], [9.803, 6.987, 20.57], [0.76, 3.402, 19.106], [4.796, 10.464, 22.689], [4.439, 6.956, 20.575], [1.919, 5.249, 19.358], [8.799, 10.464, 24.272], [7.656, 5.213, 24.699], [1.966, 1.665, 19.174], [10.097, 1.712, 24.641], [4.846, 5.213, 24.647], [2.074, 6.962, 22.881], [6.209, 1.715, 23.172], [8.663, 1.759, 20.813], [9.55, 5.76, 16.72], [3.548, 6.961, 24.273], [3.546, 3.462, 24.272], [9.854, 10.492, 20.57], [10.042, 6.96, 22.681], [4.846, 8.711, 24.644], [3.307, 3.617, 18.849], [2.403, 5.211, 24.693], [9.384, 8.286, 15.982], [5.93, 1.71, 21.038], [8.802, 6.962, 24.272], [7.656, 8.718, 24.698], [0.694, 1.711, 21.03], [4.547, 3.46, 20.562], [2.466, 1.708, 17.122], [4.795, 6.962, 22.688], [10.098, 5.21, 24.638], [4.795, 3.462, 22.689], [2.075, 3.463, 22.876], [10.098, 8.707, 24.64], [8.439, 0.008, 19.032], [0.683, 8.716, 20.98], [5.917, 8.632, 20.912], [3.41, 1.709, 20.618], [7.247, 8.902, 19.345], [0.689, 5.203, 21.024], [7.324, 6.965, 22.888], [7.219, 1.7, 19.391], [7.179, 5.149, 19.411], [3.378, 5.18, 20.837], [0.713, 0.029, 19.087], [8.52, 3.461, 18.938], [8.389, 7.017, 18.854], [0.89, 6.34, 14.835], [6.929, 6.832, 15.546], [8.543, 3.741, 16.875], [5.121, 2.831, 15.513], [6.177, 1.417, 15.722], [6.983, 8.334, 17.402], [0.612, 6.931, 19.08], [7.373, 1.923, 17.068], [1.679, 5.033, 17.224], [2.309, 3.908, 14.94], [3.534, 3.451, 16.744], [3.234, 10.324, 18.843], [4.153, 3.177, 9.375], [0.957, 4.763, 15.63], [7.146, 5.262, 17.346], [10.073, 3.555, 15.539], [5.489, 6.756, 16.904], [3.094, 6.935, 19.017], [0.9, 8.383, 15.265], [7.045, 1.141, 14.304], [2.149, 9.831, 14.568], [3.048, 10.283, 16.483], [6.0, 3.437, 19.155], [5.676, 6.712, 18.857], [3.375, 8.712, 20.78], [8.34, 7.099, 16.758]]}, "structure_after_r2SCAN": {"cell_angstrom": [10.5, 10.5, 30.0], "elements": "Si O Si Si Si O O O O Si O O Si O O O O O Si O O Si O O Si Si O Si O Si O O O O Si O O Si O Si O O O Si Si O Si Si Si O Si O O O Si O O O O O O O O Si O O O O O Si O O Hf O Hf O O O O O O Hf O O O Hf Hf O Hf O O Hf Hf Hf O O Hf O Hf O O Hf Hf Hf O Hf O O O Hf O O Hf Hf Hf O O O O O O Hf O O Hf O O O O O O O O O O Hf O O Hf Hf O O O O O O In O Mo O O O O O In O O Mo O O Mo O In O O In O O O Mo", "tags": "00001001110001000001110011011001110110111000011011000011100110111100100022121212221221212222211121112112212222112212212112211122222111111211111111111111111111111111111111", "positions_angstrom": [[8.664, 9.329, 6.295], [10.185, 8.838, 6.234], [7.684, 6.596, 6.148], [7.259, 2.282, 8.574], [7.833, 8.87, 11.656], [2.057, 10.131, 6.216], [5.978, 1.662, 7.78], [2.59, 5.625, 11.371], [4.406, 7.443, 11.974], [2.782, 2.371, 9.142], [9.453, 3.037, 5.301], [3.985, 9.291, 7.691], [4.941, 5.082, 6.321], [10.219, 10.444, 9.493], [10.035, 4.465, 7.55], [1.264, 8.725, 8.28], [8.048, 9.364, 7.815], [1.68, 3.224, 8.347], [7.469, 8.053, 8.614], [3.752, 9.908, 12.57], [3.554, 7.319, 9.529], [2.074, 9.896, 12.658], [6.226, 5.941, 5.805], [8.746, 0.332, 5.685], [5.241, 4.354, 9.241], [3.892, 6.411, 10.84], [8.416, 2.32, 7.459], [9.196, 0.771, 10.454], [2.116, 8.421, 16.847], [5.539, 1.998, 6.234], [4.389, 0.881, 5.964], [0.112, 6.056, 12.25], [0.015, 7.963, 10.439], [7.876, 1.388, 9.757], [3.386, 0.126, 7.005], [2.196, 2.018, 10.588], [0.489, 4.864, 9.998], [2.026, 5.938, 6.169], [8.63, 10.266, 11.58], [4.837, 9.014, 11.808], [6.732, 3.7, 9.177], [6.88, 1.986, 5.312], [7.811, 8.13, 5.547], [4.512, 8.522, 8.992], [0.859, 4.606, 8.464], [10.059, 1.944, 11.154], [1.068, 2.091, 11.73], [1.22, 8.806, 6.658], [1.094, 5.032, 11.483], [5.073, 5.349, 10.508], [9.922, 4.499, 5.921], [8.8, 5.603, 5.526], [1.813, 5.718, 7.77], [5.887, 7.891, 8.474], [10.326, 7.622, 12.002], [1.103, 3.633, 12.323], [6.379, 9.094, 12.333], [4.932, 5.23, 7.925], [3.539, 5.602, 5.703], [1.864, 9.668, 10.91], [1.402, 0.91, 12.777], [0.9, 5.006, 5.405], [4.848, 9.48, 10.249], [0.796, 9.235, 9.76], [7.75, 8.178, 10.189], [8.812, 7.898, 12.527], [4.967, 3.49, 6.01], [1.839, 7.519, 5.916], [0.89, 8.525, 12.896], [8.409, 1.913, 5.888], [7.998, 6.759, 7.762], [3.024, 1.074, 8.249], [6.511, 4.873, 22.836], [7.623, 3.124, 22.546], [4.831, 10.1, 20.18], [10.344, 10.121, 22.348], [8.985, 4.901, 20.392], [7.953, 1.374, 24.36], [5.414, -0.195, 15.699], [5.144, 1.371, 24.312], [10.343, 3.116, 22.344], [3.847, 10.121, 23.935], [6.268, -0.292, 18.754], [2.375, 10.12, 22.543], [7.624, 10.126, 22.546], [2.236, 8.315, 18.907], [1.259, 1.37, 22.825], [6.221, 4.927, 20.673], [1.261, 8.371, 22.828], [2.703, 8.372, 24.357], [2.702, 1.373, 24.351], [9.099, 3.121, 23.933], [1.261, 4.87, 22.826], [10.196, 3.103, 20.24], [8.989, 8.351, 20.444], [4.725, 7.742, 16.131], [6.512, 8.375, 22.834], [4.798, 5.082, 16.28], [10.117, 6.644, 20.232], [1.083, 3.054, 18.783], [5.095, 10.124, 22.352], [4.757, 6.608, 20.245], [2.241, 4.91, 19.033], [9.098, 10.123, 23.935], [7.955, 4.872, 24.362], [2.28, 1.328, 18.845], [10.397, 1.372, 24.304], [5.145, 4.872, 24.31], [2.373, 6.621, 22.544], [6.509, 1.374, 22.835], [8.972, 1.426, 20.463], [9.86, 5.444, 16.288], [3.847, 6.62, 23.936], [3.845, 3.121, 23.935], [10.171, 10.149, 20.23], [10.342, 6.62, 22.344], [5.145, 8.37, 24.307], [3.644, 3.319, 18.524], [2.702, 4.871, 24.356], [9.669, 8.014, 15.722], [6.24, 1.373, 20.693], [9.101, 6.621, 23.936], [7.955, 8.377, 24.361], [0.996, 1.368, 20.694], [4.867, 3.13, 20.23], [2.838, 1.404, 16.831], [5.094, 6.621, 22.351], [10.397, 4.869, 24.301], [5.094, 3.121, 22.352], [2.374, 3.123, 22.539], [10.397, 8.366, 24.304], [8.763, -0.343, 18.692], [0.992, 8.377, 20.649], [6.234, 8.298, 20.579], [3.722, 1.381, 20.276], [7.556, 8.567, 19.012], [0.99, 4.86, 20.686], [7.623, 6.624, 22.551], [7.544, 1.36, 19.04], [7.482, 4.812, 19.048], [3.683, 4.84, 20.529], [1.041, -0.31, 18.759], [8.85, 3.139, 18.58], [8.736, 6.697, 18.471], [1.365, 6.032, 14.549], [7.218, 6.532, 15.211], [8.885, 3.42, 16.507], [5.54, 2.601, 15.218], [6.531, 1.14, 15.377], [7.243, 7.988, 17.082], [0.937, 6.589, 18.754], [7.726, 1.58, 16.747], [1.952, 4.663, 16.903], [2.735, 3.555, 14.651], [3.922, 3.137, 16.437], [3.573, 9.984, 18.512], [4.149, 3.179, 9.379], [1.345, 4.412, 15.267], [7.474, 4.927, 16.989], [10.451, 3.217, 15.207], [5.791, 6.497, 16.558], [3.42, 6.586, 18.7], [1.182, 8.062, 15.047], [7.41, 0.931, 13.959], [2.255, 9.701, 14.433], [3.39, 9.969, 16.204], [6.318, 3.096, 18.807], [5.994, 6.378, 18.526], [3.7, 8.38, 20.453], [8.65, 6.768, 16.42]]}, "run_times": ["melt and quench of 2 cells with the learned potential PET-MAD, 64 runs (170 atoms): 1,964 to 9,350 s each on 4 vCPUs (AMD EPYC, Intel Xeon).", "r²SCAN relaxation, 128 runs (170 atoms): 116 to 1,309 s each on 16 vCPUs (AMD EPYC, Intel Xeon).", "HSE06 single point, 4 runs (170 atoms): 805 to 995 s each on 16 vCPUs (Intel Xeon)."]}